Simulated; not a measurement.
{"formula": "Ag8Zn2In", "space_group": "C2/m", "property": "relaxed structure and formation energy", "method": {"name": "r²SCAN", "program": "dft", "known_error": "On alloys and other crystals with few anions or none in our tests, it missed measured formation enthalpies by 0.05 eV per atom and volumes by 1.5% on average. Its competing phases and elements may have used any of our builds. Put on one zero, their energies agreed within 0.13 meV per atom in nine of ten, but about one magnetic run in fifty ended in another state."}, "notes": ["A learned potential took the relaxation's first steps, and DFT finished it. No distortion of lower symmetry was looked for, except any that an order of spins or orbitals brings, so the crystal may be unstable against one.", "The hull is built from a list of measured and predicted phases of these elements, in the same method. Most of those were relaxed by a learned potential and then loosely by DFT, which in a few left the potential's cell as it was.", "In our tests the cohesive energies of 22 transition metals missed by 0.4 eV per atom on average, and a compound carries its elements' errors in proportion.", "The states at the Fermi level are averaged over about 0.1 eV.", "A label such as Ag1 counts that element's sites, in the structure's order.", "The formation energy is relative to fcc Ag, hcp Zn and tetragonal In.", "Our list of phases has no other structure of this formula, so none was compared."], "structure": {"cell": {"a": 14.619, "b": 4.106, "c": 6.561, "beta": 107.3}, "sites": [["Ag", "4i", 0.0989, 0, 0.4635], ["Ag", "4i", 0.1826, 0, 0.9197], ["Ag", "4i", 0.3534, 0, 0.7932], ["Ag", "4i", 0.453, 0, 0.2756], ["Zn", "4i", 0.2768, 0, 0.3559], ["In", "2a", 0, 0, 0]], "relaxed_in": "r²SCAN", "before_relaxation": {"source": "a calculated one from the Alexandria database", "space_group": "C2/m", "cell": {"a": 14.825, "b": 4.17, "c": 6.582, "beta": 106.98}, "sites": [["Ag", "4i", 0.0984, 0, 0.4639], ["Ag", "4i", 0.1826, 0, 0.9199], ["Ag", "4i", 0.3535, 0, 0.7933], ["Ag", "4i", 0.4535, 0, 0.2743], ["Zn", "4i", 0.2776, 0, 0.3541], ["In", "2a", 0, 0, 0]]}}, "values": {"formation_energy_eV_per_atom": -0.028, "energy_above_hull_meV_per_atom": 13, "cohesive_energy_eV_per_atom": 2.6, "band_gap_eV": 0.0, "states_at_fermi_level_per_eV_per_atom": 0.25, "unenhanced_sommerfeld_coefficient_mJ_per_K2_per_mol_of_atoms": 0.6, "density_g_per_cm3": 9.79, "volume_Å3_per_atom": 17.09, "magnetic_order": "none", "dimensions_of_bonding": 3, "is_polar": false, "nearest_neighbours_Å": {"Ag–Zn": 2.75, "Ag–In": 2.87}, "neighbours": {"Ag1": "3 Zn (2 at 2.76 and 1 at 2.89 Å), 8 Ag at 2.87 to 3.07 Å and 1 In at 2.95 Å [cuboctahedron]", "Ag2": "3 Zn (1 at 2.78 and 2 at 2.91 Å), 8 Ag at 2.82 to 2.94 Å and 1 In at 2.87 Å [cuboctahedron]", "Ag3": "3 Zn (1 at 2.75 and 2 at 2.77 Å), 7 Ag at 2.86 to 3.06 Å and 2 In at 2.99 Å [cuboctahedron]", "Ag4": "1 Zn at 2.78 Å, 9 Ag at 2.86 to 3.06 Å and 2 In at 2.95 Å [cuboctahedron]", "Zn": "10 Ag at 2.75 to 2.91 Å and 2 Zn at 3.05 Å [cuboctahedron]", "In": "12 Ag (2 at 2.87, 6 at 2.95 and 4 at 2.99 Å) [cuboctahedron]"}, "lowest_mixture_of_other_formulas": [{"formula": "Ag2Zn", "space_group": "P-62m", "share_of_atoms": 0.545, "formation_energy_eV_per_atom": -0.038, "structure_is_from": "Alexandria"}, {"formula": "Ag5In", "space_group": "C2/m", "share_of_atoms": 0.273, "formation_energy_eV_per_atom": -0.04, "structure_is_from": "Alexandria"}, {"formula": "Ag3In", "space_group": "Pmmn", "share_of_atoms": 0.182, "formation_energy_eV_per_atom": -0.054, "structure_is_by_analogy": true}], "energy_above_that_mixture_meV_per_atom": 13}, "notes_on_the_results": {"notes": ["The relaxed crystal is itself among the listed phases, one from Alexandria.", "No lower state came from starting with parallel spins."]}, "run_times": {"relaxation_and_ground_state": ["The learned potential PET-MAD, first guess at the structure, which DFT may not use (11 atoms): 10 s on 4 vCPUs (AMD EPYC).", "r²SCAN single point, 2 runs (11 atoms): 14 s (60 k-points, spin-polarised) and 18 s (200 k-points, light settings) on 4 vCPUs (AMD EPYC).", "r²SCAN single point, 3 runs (11 atoms): from 9 s (200 k-points, spin-polarised, light settings) to 13 s (512 k-points) on 16 vCPUs (AMD EPYC), summing to 33 s.", "r²SCAN relaxation, 2 runs (11 atoms): 13 s (225 k-points, 5 steps) and 30 s (512 k-points, 6 steps) on 16 vCPUs (AMD EPYC).", "r²SCAN single point with band energies (11 atoms, 240 k-points, bands at 366 k-points): 22 s on 16 vCPUs (AMD EPYC).", "Together these used 29 vCPU-minutes."]}}